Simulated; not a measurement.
{"formula": "Rb2MoI2Br4", "space_group": "C2/m", "property": "band gap", "method": {"name": "HSE06, without phonons or spin–orbit coupling", "program": "dft", "known_error": "In our one test on a magnet of a 4d or 5d metal HSE06's gap was about 2 eV wider than the measured one, and in 44 magnetic insulators of 3d metals it missed by 0.7 eV on average."}, "notes": ["Whether the gap is direct is judged in the zone of the magnetic cell, which is twice as large as the crystal's primitive cell and folds its bands.", "Spin–orbit coupling, which is left out, may narrow this gap.", "In our tests on 207 iodides, it took 0.2 eV off the gap in the median, and up to 0.5.", "An atomic sphere holds only a third to three quarters of a 4d or 5d ion's spin.", "The remaining notes are on the crystal's structure and ground state.", "r²SCAN+U+rVV10 can choose the wrong magnetic order, or give one to a crystal that really has none."], "caution": "The crystal's structure or ground state is in some doubt; see the notes after the results.", "structure": {"cell": {"a": 13.573, "b": 7.45, "c": 7.481, "beta": 123.58}, "sites": [["Rb", "4i", 0.2491, 0, 0.7709], ["Mo", "2a", 0, 0, 0], ["I", "4i", 0.2475, 0, 0.277], ["Br", "8j", 0.0123, 0.2411, 0.7724]], "relaxed_in": "r²SCAN+U+rVV10 (U = 2.7 eV on Mo)", "starting_structure": "a calculated one, made by putting other elements into a structure from the Materials Project or the Crystallography Open Database and relaxing it with the learned potential PET-OMat"}, "values": {"band_gap_eV": 1.16, "gap_type": "direct", "least_direct_gap_eV": 1.16, "band_gap_with_spin_orbit_eV": null, "sizes_of_the_largest_moments_within_atomic_spheres_μB": {"Mo": 1.5}}, "ground_state": {"method": "r²SCAN+U+rVV10", "program": "dft", "energy_above_hull_meV_per_atom": 74, "band_gap_eV": 0.63, "band_gap_with_spin_orbit_eV": 0.44, "magnetic_order": "antiferromagnetic"}, "notes_on_the_results": {"notes": ["HSE06 with spin–orbit coupling isn't set up here for magnets. The change that the coupling makes in r²SCAN+U+rVV10 would leave a gap of 0.96 eV, but what it does to this partly filled shell there needn't hold in HSE06.", "The remaining notes are on the crystal's structure and ground state.", "The gap in r²SCAN+U+rVV10 may be too narrow, but a U on Mo or W can also open a gap in a crystal that is really a metal."]}, "run_times": {"this_property": ["HSE06 single point with band energies (18 atoms, 12 k-points, bands at 8 k-points, spin-polarised): 39 s on 16 vCPUs (AMD EPYC)."]}}